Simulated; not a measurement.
{"formula": "MgNiRhO4", "space_group": "Imma", "property": "magnetic moments under pressure", "method": {"name": "r²SCAN+U (U = 2.4 eV on Ni), from cells of slightly less and more volume with the shape and atoms relaxed, at 0 K", "program": "dft", "known_error": "In our tests of r²SCAN on three strongly magnetic metals, the net moment's fall with pressure was within 12% of the measured one in two of them, but three times too small in YFe₂, and in 29 crystals whose d ln m/d ln V was 1 or more, another meta-GGA found no magnetic order in half, and typically differed by a factor of two in the rest."}, "notes": ["The remaining notes are on the crystal's structure and ground state.", "r²SCAN+U can choose the wrong magnetic order, or give one to a crystal that really has none."], "caution": "The crystal's structure or ground state is in some doubt; see the notes after the results.", "values": {"log_moment_slope_with_log_volume": 0.69, "hydrostatic_bulk_modulus_GPa": 170}, "structure": {"cell": {"a": 5.875, "b": 6.025, "c": 8.495}, "sites": [["Mg", "4e", 0, 0.25, 0.6358], ["Ni", "4c", 0.25, 0.25, 0.25], ["Rh", "4a", 0, 0, 0], ["O", "8h", 0, 0.0217, 0.2328], ["O", "8i", 0.2294, 0.25, 0.0028]], "relaxed_in": "r²SCAN+U (U = 2.4 eV on Ni)", "starting_structure": "a calculated one from the Alexandria database"}, "ground_state": {"method": "r²SCAN+U", "program": "dft", "energy_above_hull_meV_per_atom": 50, "magnetic_order": "ferrimagnetic"}, "notes_on_the_results": {"notes": ["With 2% less and more volume (steps of 0.02 in ln V), and the shape and atoms relaxed, in the same magnetic order, the pressure changes by +3.54 and −3.26 GPa, which is a bulk modulus of 170 GPa. Each 1% of volume changes a by 0.37%, b by 0.30% and c by 0.33%.", "The integral of the spin density's size, which is 0.34 μB per atom, changes by −1.45% when squeezed and by +1.32% when stretched, so d ln m/d ln V is 0.69. The net moment doesn't change.", "The remaining notes are on the crystal's structure and ground state.", "The crystal comes out as a metal with its U, which suits insulators: a U favours moments, and an order of charges or orbitals that would open a gap can be missed.", "The ground state leaves out spin–orbit coupling, which is strong on Rh, and can change or remove the moments, and with them the order and any gap."]}, "run_times": {"this_property": ["r²SCAN+U relaxation in a fixed cell, 6 runs (14 atoms, 576 k-points, spin-polarised): from 25 s (2 steps) to 43 s (4 steps) on 16 vCPUs (AMD EPYC), summing to 3.4 min."]}}